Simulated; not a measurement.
{"material": "amorphous SiO₂/largely crystalline HfO₂ with an oxide layer of 75% La and 25% Ba", "family": "dipole layers between amorphous silica and largely crystalline hafnia", "design": {"dopant": "La", "codopant": "Ba", "share": 25}, "added_cations_1e14_per_cm2": {"Ba": 1.81, "La": 5.44}, "method": "Learned potentials made this structure. NEP89 quenched the two films, and PET-MAD relaxed them, and then, with every mass set to 25 u, melted the middle of the stack at 5000 K, held it at 3200 K for 4.5 ps, cooled it to 1400 K in 9 ps and then to 100 K, and relaxed it. r²SCAN at 500 eV (PAW, Γ point, dipole correction) then relaxed it for up to 12 steps, towards 0.12 eV/Å. Atoms tagged 0 stayed where the potentials put them, and those tagged 2 moved as one body. The undoped stacks' and crystalline oxides' values were calculated beforehand in the DFT code, with the same PAW files. A threshold shift is the vacuum step of a blank, which is the same stack with a layer of HfO₂, less this stack's.", "check_against_measurements": "This method missed its check: for six elements, differences between mean shifts were 0.32 V off, where 0.25 was allowed and predicting no change gives 0.44. That supports a large change's direction, and not its size. The other quantities are unchecked. No measured shift was compared for Ba.", "limits": "There is no silicon channel, gate metal or fixed charge, and the layer was put at the interface by hand. The potentials have no explicit long-range electrostatics. PET-MAD's energies favour large dipoles more than r²SCAN's do, so it probably exaggerates differences between layers. The slab's free faces can set its gap. The melt's height is fixed by an assumed volume for each oxide, which the added thickness mostly repeats.", "note": "This is one small glass. Its step scatters from glass to glass by 0.6 to 1.2 V, depending on the layer, so only the mean of many is a prediction. A state's shares are as the DFT code divides it among the atoms, and another division would give other shares.", "zero_of_the_shifts": "The blank only adds HfO₂ to HfO₂, which should shift nothing, yet its vacuum step lies 0.26 ± 0.05 V from that of the stack with no layer, for an unknown cause. So the zero of these shifts is unsure by about that much, and those from the blank were mostly more negative than the measured ones.", "threshold_shift_of_all_cells_V": {"mean": -0.888, "standard_error": 0.074, "cells": 128, "mean_from_the_stack_with_no_layer": -0.624}, "r2SCAN": {"vacuum_step_hafnia_less_silica_eV": 0.656, "slab_gap_eV": 3.015, "highest_filled_state_shares": {"O": 0.95, "Si": 0.0, "Hf": 0.04, "La": 0.01, "Ba": 0.0}, "lowest_empty_state_shares": {"O": 0.59, "Si": 0.3, "Hf": 0.0, "La": 0.1, "Ba": 0.0}, "threshold_shift_V": -1.711, "largest_force_left_eV_per_angstrom": 0.228, "dopants": {"Ba": {"effective_coordination_number": 5.25, "oxygen_bond_angstrom": 2.675, "share_of_its_oxygens_on_Si": 0.25, "share_of_its_oxygens_on_Hf": 0.75}, "La": {"effective_coordination_number": 5.58, "oxygen_bond_angstrom": 2.436, "share_of_its_oxygens_on_Si": 0.36, "share_of_its_oxygens_on_Hf": 0.71}}, "Si_O_Si_bridges": 42, "oxygens_on_one_Si": 12, "O_O_bonds": 0}, "structure_from_the_learned_potentials": {"cell_angstrom": [10.5, 10.5, 30.0], "elements": "O Si O O O Si Si Si Si O O Si O O Si O O Si O O O Si O O O O O Si Si Si O O O O O Si O Si O Si O O O Si Si O O O Si Si O O Si O Si O O O O O O Si O O Si O O O O O O Si Hf O O Hf O Hf O Hf O O Hf O Hf O O O O O Hf Hf Hf O O Hf O O O Hf O Hf O Hf O O O O Hf Hf Hf Hf O Hf O O O Hf O O O O O Hf O Hf O O O O Hf O O O O Hf O O O O O Hf O O O La O O O O O O La La O Ba La La O Ba O La O", "tags": "0001011010000111101011011110001101000101110000011001111010000110010101112222112111222211111122212211222211112211122221122121221111122111212222111111111111111111111", "positions_angstrom": [[9.705, 2.914, 5.552], [5.353, 4.503, 6.963], [2.316, 9.972, 6.077], [10.427, 5.381, 12.168], [0.91, 6.389, 7.893], [8.916, 5.844, 11.83], [6.707, 9.778, 11.202], [0.956, 6.766, 6.294], [5.879, 10.46, 19.792], [6.154, 0.969, 8.159], [7.594, 1.298, 5.991], [10.492, 2.656, 8.703], [0.578, 3.699, 7.607], [7.523, 9.046, 10.011], [4.173, 3.777, 9.695], [7.876, 4.669, 11.408], [2.235, 10.064, 10.487], [9.18, 1.547, 6.329], [5.273, 10.203, 10.475], [6.654, 5.392, 6.584], [8.943, 10.3, 13.72], [8.832, 9.352, 15.011], [1.204, 1.643, 9.081], [7.198, 0.586, 11.94], [2.952, 3.826, 16.186], [5.36, 4.171, 10.851], [1.266, 2.108, 12.013], [7.882, 5.614, 7.589], [3.874, 9.891, 6.614], [2.011, 6.292, 9.079], [7.446, 8.43, 14.749], [6.452, 6.509, 10.251], [5.508, 2.968, 6.446], [0.979, 7.707, 12.879], [10.183, 0.298, 5.98], [0.75, 9.684, 6.543], [4.953, 0.424, 5.911], [7.738, 7.467, 9.783], [9.308, 1.839, 7.928], [1.268, 6.34, 12.118], [10.214, 0.414, 10.606], [2.685, 5.745, 12.597], [0.666, 5.363, 5.471], [6.073, 1.426, 6.593], [3.725, 6.947, 6.776], [9.153, 5.271, 6.745], [5.13, 4.514, 8.584], [1.574, 6.835, 10.51], [10.336, 1.921, 11.342], [10.303, 4.247, 6.286], [4.221, 5.457, 6.319], [9.974, 3.079, 10.18], [1.024, 0.086, 9.588], [5.675, 9.992, 18.264], [6.761, 4.846, 10.216], [3.804, 10.355, 8.178], [9.194, 2.113, 12.51], [2.442, 7.147, 5.84], [4.506, 8.368, 6.539], [0.769, 9.697, 8.176], [0.193, 8.203, 6.077], [6.96, 7.517, 13.492], [6.444, 8.57, 12.281], [7.91, 7.113, 8.24], [4.909, 0.551, 9.128], [0.53, 9.615, 17.885], [7.689, 4.542, 8.811], [4.246, 2.099, 9.643], [3.37, 6.848, 8.372], [2.778, 4.672, 9.59], [9.008, 6.939, 10.625], [8.118, 1.123, 13.211], [0.869, 6.543, 24.091], [0.861, 2.541, 22.523], [0.869, 5.066, 22.707], [4.367, 1.289, 24.103], [4.492, 0.804, 20.156], [0.839, 2.751, 20.254], [2.619, 5.392, 24.523], [9.674, 5.316, 18.877], [9.669, 1.615, 19.689], [9.477, 6.448, 20.493], [6.117, 3.952, 22.997], [6.119, 0.141, 24.529], [0.866, 1.286, 24.103], [7.865, 10.32, 22.709], [0.576, 1.957, 16.293], [2.641, 3.437, 20.891], [2.349, 9.103, 20.796], [6.456, 3.851, 16.3], [5.981, 4.772, 18.217], [4.455, 2.862, 20.298], [7.868, 6.542, 24.094], [4.364, 7.79, 22.515], [0.867, 10.321, 22.701], [9.936, 8.01, 17.255], [2.616, 2.583, 24.477], [7.862, 2.542, 22.517], [9.608, 5.916, 16.939], [1.742, 8.697, 14.473], [6.12, 7.832, 24.471], [7.867, 1.291, 24.101], [4.368, 10.317, 22.714], [2.617, 3.95, 23.001], [9.646, 3.827, 20.898], [0.777, 4.181, 18.802], [1.848, 0.189, 14.462], [7.938, 4.245, 18.858], [6.117, 9.204, 22.999], [9.616, 9.207, 22.987], [10.184, 0.985, 17.774], [2.532, 1.846, 15.684], [3.823, 7.743, 18.73], [4.368, 6.537, 24.098], [2.611, 7.835, 24.468], [9.61, 2.586, 24.479], [7.863, 7.792, 22.508], [0.875, 7.755, 20.494], [2.349, 6.36, 20.612], [9.618, 5.397, 24.521], [4.367, 5.066, 22.708], [3.748, 2.28, 14.106], [9.618, 7.837, 24.458], [4.27, 6.843, 20.38], [4.364, 2.538, 22.518], [2.616, 9.203, 22.993], [3.482, 8.872, 13.314], [2.443, 7.714, 15.99], [8.357, 7.907, 18.402], [6.197, 9.166, 20.774], [7.927, 7.761, 20.337], [9.619, 0.142, 24.519], [6.118, 5.391, 24.522], [9.616, 8.954, 20.878], [10.154, 8.401, 15.157], [8.012, 2.716, 20.304], [2.613, 0.14, 24.522], [6.324, 6.495, 19.828], [7.867, 5.069, 22.706], [0.87, 7.791, 22.504], [6.114, 2.583, 24.472], [9.616, 3.954, 23.002], [6.183, 3.635, 20.915], [8.521, 2.002, 17.294], [1.568, 1.47, 18.898], [4.732, 4.374, 14.859], [7.315, 1.788, 14.398], [3.718, 0.711, 16.71], [8.712, 9.934, 16.5], [5.628, 6.672, 13.748], [8.241, 6.603, 13.101], [7.067, 1.031, 19.86], [2.564, 5.674, 17.728], [6.433, 1.474, 16.834], [4.876, 5.812, 16.87], [9.126, 3.685, 15.495], [2.995, 0.78, 12.433], [4.109, 7.407, 11.888], [0.673, 7.048, 18.568], [5.105, 8.247, 16.434], [4.265, 4.961, 19.406], [2.907, 10.069, 18.655], [5.333, 2.871, 18.458]]}, "structure_after_r2SCAN": {"cell_angstrom": [10.5, 10.5, 30.0], "elements": "O Si O O O Si Si Si Si O O Si O O Si O O Si O O O Si O O O O O Si Si Si O O O O O Si O Si O Si O O O Si Si O O O Si Si O O Si O Si O O O O O O Si O O Si O O O O O O Si Hf O O Hf O Hf O Hf O O Hf O Hf O O O O O Hf Hf Hf O O Hf O O O Hf O Hf O Hf O O O O Hf Hf Hf Hf O Hf O O O Hf O O O O O Hf O Hf O O O O Hf O O O O Hf O O O O O Hf O O O La O O O O O O La La O Ba La La O Ba O La O", "tags": "0001011010000111101011011110001101000101110000011001111010000110010101112222112111222211111122212211222211112211122221122121221111122111212222111111111111111111111", "positions_angstrom": [[9.705, 2.914, 5.552], [5.353, 4.503, 6.963], [2.316, 9.972, 6.077], [10.343, 5.537, 12.3], [0.91, 6.389, 7.893], [8.831, 5.934, 11.878], [6.688, 9.824, 11.094], [0.956, 6.766, 6.294], [5.138, 10.678, 19.521], [6.154, 0.969, 8.159], [7.594, 1.298, 5.991], [10.492, 2.656, 8.703], [0.578, 3.699, 7.607], [7.485, 9.067, 9.912], [4.183, 3.79, 9.699], [7.889, 4.698, 11.406], [2.248, 10.029, 10.5], [9.18, 1.547, 6.329], [5.203, 10.148, 10.43], [6.654, 5.392, 6.584], [8.719, 10.353, 13.438], [8.617, 9.482, 14.765], [1.204, 1.643, 9.081], [7.173, 0.734, 11.616], [2.036, 4.224, 15.774], [5.385, 4.129, 10.837], [1.242, 2.398, 11.912], [7.882, 5.614, 7.589], [3.874, 9.891, 6.614], [2.011, 6.292, 9.079], [7.25, 8.519, 14.652], [6.437, 6.507, 10.223], [5.508, 2.968, 6.446], [1.23, 7.81, 12.809], [10.183, 0.298, 5.98], [0.75, 9.684, 6.543], [4.953, 0.424, 5.911], [7.704, 7.477, 9.775], [9.308, 1.839, 7.928], [1.253, 6.352, 12.13], [10.26, 0.473, 10.654], [2.675, 5.751, 12.552], [0.666, 5.363, 5.471], [6.073, 1.426, 6.593], [3.725, 6.947, 6.776], [9.153, 5.271, 6.745], [5.13, 4.514, 8.584], [1.498, 6.804, 10.491], [10.31, 2.019, 11.33], [10.303, 4.247, 6.286], [4.221, 5.457, 6.319], [9.93, 3.124, 10.13], [1.035, 0.088, 9.613], [5.04, 10.329, 17.951], [6.765, 4.857, 10.226], [3.804, 10.355, 8.178], [9.15, 2.206, 12.46], [2.442, 7.147, 5.84], [4.506, 8.368, 6.539], [0.769, 9.697, 8.176], [0.193, 8.203, 6.077], [6.724, 7.599, 13.416], [6.364, 8.684, 12.195], [7.91, 7.113, 8.24], [4.909, 0.551, 9.128], [-0.197, 9.566, 18.093], [7.689, 4.542, 8.811], [4.239, 2.098, 9.64], [3.37, 6.848, 8.372], [2.778, 4.67, 9.574], [8.966, 7.018, 10.668], [7.96, 1.244, 12.994], [0.186, 6.767, 23.747], [0.178, 2.765, 22.179], [0.186, 5.29, 22.363], [3.684, 1.513, 23.76], [3.727, 0.972, 19.83], [0.178, 2.864, 19.963], [1.936, 5.616, 24.179], [9.036, 5.419, 18.727], [8.974, 1.71, 19.553], [8.75, 6.717, 20.167], [5.434, 4.176, 22.653], [5.436, 0.364, 24.186], [0.183, 1.51, 23.759], [7.182, 10.543, 22.365], [-0.122, 1.961, 16.161], [1.959, 3.629, 20.546], [1.704, 9.336, 20.479], [5.854, 4.066, 16.025], [5.368, 4.931, 18.014], [3.782, 3.024, 20.015], [7.185, 6.766, 23.75], [3.681, 8.014, 22.172], [0.184, 10.545, 22.358], [9.217, 8.125, 17.073], [1.933, 2.806, 24.134], [7.18, 2.766, 22.174], [8.662, 6.154, 16.821], [1.483, 9.119, 14.393], [5.437, 8.056, 24.127], [7.184, 1.514, 23.758], [3.685, 10.541, 22.371], [1.934, 4.174, 22.658], [8.98, 4.053, 20.528], [0.108, 4.251, 18.448], [1.421, 0.585, 14.199], [7.31, 4.361, 18.526], [5.434, 9.428, 22.655], [8.934, 9.43, 22.644], [9.439, 0.995, 17.659], [1.804, 2.218, 15.515], [3.291, 7.951, 18.512], [3.685, 6.761, 23.754], [1.928, 8.059, 24.125], [8.927, 2.81, 24.136], [7.18, 8.016, 22.165], [0.17, 8.129, 20.096], [1.684, 6.627, 20.223], [8.936, 5.621, 24.177], [3.684, 5.29, 22.364], [3.504, 2.522, 14.183], [8.935, 8.061, 24.115], [3.611, 7.04, 20.162], [3.681, 2.762, 22.174], [1.933, 9.427, 22.65], [3.357, 9.387, 13.369], [2.203, 8.505, 16.009], [7.572, 8.408, 18.092], [5.428, 9.313, 20.425], [7.225, 8.018, 20.019], [8.936, 0.366, 24.175], [5.435, 5.614, 24.178], [8.91, 9.203, 20.554], [9.936, 8.538, 14.971], [7.328, 2.85, 19.979], [1.93, 0.364, 24.178], [5.719, 6.688, 19.38], [7.184, 5.293, 22.362], [0.187, 8.015, 22.161], [5.431, 2.807, 24.129], [8.933, 4.178, 22.658], [5.515, 3.878, 20.57], [7.715, 1.971, 17.227], [0.825, 1.528, 18.675], [4.039, 4.778, 14.626], [7.02, 1.84, 14.104], [2.992, 1.278, 16.643], [8.47, 10.117, 16.215], [5.327, 6.881, 13.633], [8.003, 6.652, 13.077], [6.293, 1.206, 19.852], [1.942, 5.82, 17.655], [5.558, 1.751, 16.395], [4.187, 5.937, 16.67], [8.454, 3.794, 15.548], [2.984, 1.15, 12.462], [3.707, 7.961, 11.857], [-0.018, 7.066, 18.271], [5.07, 8.259, 16.586], [3.631, 5.137, 19.194], [2.272, 10.179, 18.246], [4.7, 3.045, 18.181]]}, "run_times": ["melt and quench of 2 cells with the learned potential PET-MAD, 64 runs (163 atoms): 2,052 to 6,384 s each on 4 vCPUs (AMD EPYC, Intel Xeon).", "r²SCAN relaxation, 128 runs (163 atoms): 150 to 1,364 s each on 16 vCPUs (AMD EPYC, Intel Xeon).", "HSE06 single point, 4 runs (163 atoms): 572 to 714 s each on 16 vCPUs (AMD EPYC)."]}